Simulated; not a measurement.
{"formula": "Pt3AlO8", "space_group": "R-3m", "property": "magnetic moments under pressure", "method": {"name": "r²SCAN+rVV10, from cells of slightly less and more volume with the shape and atoms relaxed, at 0 K", "program": "dft", "known_error": "In our tests of r²SCAN on three strongly magnetic metals, the net moment's fall with pressure was within 12% of the measured one in two of them, but three times too small in YFe₂, and in 29 crystals whose d ln m/d ln V was 1 or more, another meta-GGA found no magnetic order in half, and typically differed by a factor of two in the rest."}, "notes": ["Its molecules, chains or layers are only weakly bound to one another, so the modulus, and any slope per GPa, is rough.", "The values leave out spin–orbit coupling.", "The remaining notes are on the crystal's structure and ground state.", "Without a U, r²SCAN+rVV10 can turn an insulating oxide or halide with moments into a metal.", "r²SCAN+rVV10 can give a metal moments that are too large, or that the real one lacks, and can choose the wrong order."], "caution": "The crystal's structure or ground state is in some doubt; see the notes after the results.", "structure": {"cell": {"a": 6.08, "c": 12.816}, "sites": [["Pt", "9d", 0.5, 0, 0.5], ["Al", "3b", 0, 0, 0.5], ["O", "6c", 0, 0, 0.242], ["O", "18h", 0.1619, 0.8381, 0.5723]], "relaxed_in": "r²SCAN+rVV10", "starting_structure": "a calculated one from the Alexandria database"}, "values": {"log_moment_slope_with_log_volume": 0.06, "hydrostatic_bulk_modulus_GPa": 53.3}, "ground_state": {"method": "r²SCAN+rVV10", "program": "dft", "energy_above_hull_meV_per_atom": 162, "magnetic_order": "ferromagnetic", "kind_of_order_is_decided_in_this_method": false}, "notes_on_the_results": {"notes": ["With 2% less and more volume (steps of 0.02 in ln V), and the shape and atoms relaxed, in the same magnetic order, the pressure changes by +1.19 and −0.94 GPa, which is a bulk modulus of 53.3 GPa. Each 1% of volume changes a by 0.05% and c by 0.91%.", "The integral of the spin density's size, which is 0.09 μB per atom, changes by −0.14% when squeezed and by +0.11% when stretched, so d ln m/d ln V is 0.06. The net moment doesn't change.", "The remaining notes are on the crystal's structure and ground state.", "The magnetic order is undecided, since a rougher run with opposed spins, which are slight within the atomic spheres, ended near or below parallel spins and wasn't followed up.", "The ground state's Fermi level lies about 0.2 eV below a gap of about 2.0 eV, with 1 hole between them for every 12 atoms.", "Spin–orbit coupling takes the ground state's density of states at the Fermi level from 0.32 to 0.41 per eV per atom."]}, "run_times": {"this_property": ["r²SCAN+rVV10 relaxation in a fixed cell, 5 runs (12 atoms, 676 k-points, spin-polarised): from 15 s (1 step) to 52 s (4 steps) on 16 vCPUs (Intel Xeon), summing to 2.7 min."]}}